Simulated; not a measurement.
{"formula": "BiMn2O5", "space_group": "Pbam", "property": "the elastic constants, and the bulk, shear and Young's moduli", "method": {"name": "small strains, starting from the crystal as relaxed in r²SCAN+D4", "program": "our DFT code", "run_in": "r²SCAN+D4", "as_run": ["Our DFT code strained the relaxed crystal, in r²SCAN+D4."], "by_quantity": ["bulk modulus: r²SCAN+D4, Hill's mean"], "in_general": "The cell is strained slightly along each independent direction, its atoms are relaxed, and the elastic constants are read from the stresses, in the ground state's own method and magnetic order. The moduli are Hill's means for a dense polycrystal at 0 K. They say how a perfect crystal gives at first, and nothing of when it yields or breaks. Our DFT code, VASP or ABINIT gives the forces and stresses, and our own scripts fit the constants to them. Outside our DFT code they also relax the atoms, and they correct VASP's stress for its cutoff."}, "notes": ["Our DFT code strained the relaxed crystal, in r²SCAN+D4."], "structure": {"cell": {"a": 7.499, "b": 8.536, "c": 5.723}, "sites": [["Bi", "4g", 0.1557, 0.3333, 0], ["Mn", "4e", 0, 0, 0.2601], ["Mn", "4h", 0.0944, 0.6491, 0.5], ["O", "4f", 0, 0.5, 0.2852], ["O", "4g", 0.1548, 0.0546, 0], ["O", "4h", 0.1456, 0.0727, 0.5], ["O", "8i", 0.1114, 0.7998, 0.2543]], "relaxed_in": "r²SCAN+D4", "starting_structure": "a measured one from the Crystallography Open Database"}, "values": {"bulk_modulus_in_GPa": 154, "shear_modulus_in_GPa": 76, "Young's_modulus_in_GPa": 196}, "notes_on_the_results": {"notes": ["Elastic constants in GPa (atoms relaxed under strains of about 1%, x along a and y in the plane of a and b): C₁₁ = 172, C₁₂ = 112, C₁₃ = 94.5, C₂₂ = 322, C₂₃ = 128, C₃₃ = 295, C₄₄ = 85.4, C₅₅ = 80.0, C₆₆ = 72.9.", "A polycrystal, by Hill's mean: bulk modulus 154 GPa, shear modulus 76.2 GPa, Young's modulus 196 GPa, Poisson's ratio 0.29.", "A scan of these strained cells with the program dftd4 found no sharp step in D4."]}, "run_times": {"this_calculation": ["Our DFT code, r²SCAN+D4 relaxation in a fixed cell for the elastic constants, 7 runs (64 atoms, 36 k-points, spin-polarised): from 4.4 min (3 steps) to 5.3 min (6 steps) on 16 vCPUs, summing to 34 min.", "dftd4, D4 dispersion coefficients under strain (64 atoms): 3 s on 4 vCPUs (AMD EPYC).", "Together these used 9.2 vCPU-hours."]}}